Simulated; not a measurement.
{"formula": "InPS4", "space_group": "I-4", "property": "relaxed structure and formation energy", "method": {"name": "r²SCAN", "program": "dft", "known_error": "On compounds other than oxides and halides in our tests, it missed measured formation enthalpies by 0.06 eV per atom and volumes by 1.6% on average. Its competing phases and elements may have used any of our builds. Put on one zero, their energies agreed within 0.13 meV per atom in nine of ten, but about one magnetic run in fifty ended in another state."}, "notes": ["A learned potential took the relaxation's first steps, and DFT finished it. No distortion of lower symmetry was looked for, except any that an order of spins or orbitals brings, so the crystal may be unstable against one.", "The hull is built from a list of measured and predicted phases of these elements, in the same method. Most of those were relaxed by a learned potential and then loosely by DFT, which in a few left the potential's cell as it was.", "The gap in r²SCAN is typically 20 to 30% too narrow, by our tests."], "structure": {"cell": {"a": 5.757, "c": 9.043}, "sites": [["In", "2a", 0, 0, 0], ["P", "2c", 0, 0.5, 0.25], ["S", "8g", 0.1953, 0.2688, 0.3693]], "relaxed_in": "r²SCAN", "before_relaxation": {"source": "a measured one from the Crystallography Open Database", "space_group": "I-4", "cell": {"a": 5.623, "c": 9.058}, "sites": [["In", "2a", 0, 0, 0], ["P", "2c", 0, 0.5, 0.25], ["S", "8g", 0.1943, 0.2611, 0.3698]]}}, "values": {"formation_energy_eV_per_atom": -0.495, "energy_above_hull_meV_per_atom": 0, "cohesive_energy_eV_per_atom": 3.43, "band_gap_eV": 2.87, "gap_is_direct": false, "least_direct_gap_eV": 2.93, "density_g_per_cm3": 3.04, "volume_Å3_per_atom": 24.97, "magnetic_order": "none", "dimensions_of_bonding": 3, "is_polar": false, "nearest_neighbours_Å": {"P–S": 2.05, "In–S": 2.5}, "neighbours": {"In": "4 S at 2.50 Å [InS₄ tetrahedron, angles 103 to 124°]", "P": "4 S at 2.05 Å", "S": "1 P at 2.05 Å and 1 In at 2.50 Å (P–S–In 107°)"}, "lowest_mixture_of_other_formulas": [{"formula": "In4(P2S6)3", "space_group": "P2_1/c", "share_of_atoms": 0.778, "formation_energy_eV_per_atom": -0.49, "structure_is_from": "the Materials Project"}, {"formula": "In2S3", "space_group": "I4_1/amd", "share_of_atoms": 0.139, "formation_energy_eV_per_atom": -0.767, "structure_is_from": "the Materials Project"}, {"formula": "S", "share_of_atoms": 0.083}], "energy_above_that_mixture_meV_per_atom": -7}, "measured": ["Measured at an unlisted temperature: a = 5.623 Å and c = 9.058 Å (Diehl and Carpentier, Acta Crystallographica B 34, 1097, 1978; COD 2106498). The relaxed volume is 4.7% larger. In the measured cell, the relaxed fractional coordinates put every atom within 0.05 Å of its measured place.", "The measured elastic constants are C₁₁ = 43.8 GPa, C₁₂ = 8.9 GPa, C₁₃ = 26.6 GPa, C₃₃ = 40.7 GPa, C₄₄ = 22.8 GPa and C₆₆ = 13.6 GPa, by Brillouin scattering, on a single crystal (quoted by Dahame et al., Materials Science-Poland, 2016).", "Measured: band gap 3.44 eV.", "Measured: density 3.16 g/cm³ (tetragonal).", "Measured: density 3.177 g/cm³ (tetragonal, calculated from X-ray cell).", "Measured: volume 23.87 Å³/atom (diffraction)."], "notes_on_the_results": {"notes": ["Through its 4 S, In shares corners with 4 P. Through its 4 S, P shares corners with 4 In.", "The formation energy is relative to tetragonal In, black P (measured enthalpies usually start from red P or else from white P, which lies higher) and orthorhombic S₈.", "Learned potentials relaxed some other structures of this formula and put them higher, and DFT didn't calculate them, so one may still be lower. The nearest are in space groups P2_1/c and P-42c, and are estimated to lie about 20 and 45 meV per atom higher.", "The relaxed crystal is itself among the listed phases, one from the Materials Project, and the Materials Project or the COD lists a sample in its space group.", "No moments survive from a start with parallel spins.", "The band gap is indirect, from the zone-boundary point k = (0.5, 0.5, 0) to Γ. The least direct gap lies at the zone-boundary point k = (0.5, 0.5, 0). Here k is in the reciprocal axes of the conventional cell."]}, "run_times": {"relaxation_and_ground_state": ["r²SCAN single point, 2 runs (6 atoms): 7 s (4×4×4 k-mesh, spin-polarised) and 7 s (245 k-points) on 4 vCPUs (AMD EPYC).", "r²SCAN relaxation (6 atoms, 4×4×4 k-mesh, 5 steps): 7 s on 4 vCPUs (AMD EPYC).", "r²SCAN single point with band energies, 2 runs (6 atoms, 4×4×4 k-mesh): 5 s (bands at 18 k-points) and 8 s (bands at 76 k-points) on 4 vCPUs (AMD EPYC).", "Together these used 2.3 vCPU-minutes."]}}